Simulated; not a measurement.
{"formula": "AuHf4N2S", "space_group": "P-6m2", "property": "plasma frequency and Fermi velocity", "method": {"name": "r²SCAN", "program": "The DFT code and BoltzTraP2 26.3.1", "known_error": "In our tests on 28 metals, its plasma frequencies missed the measured ones by 13% in the median and were mostly too high, most of all in the magnets Fe and FeSn, at 1.7 and 2.6 times the measured."}, "notes": ["BoltzTraP2 interpolated the bands from 320 irreducible k-points. The sums over the Fermi surface are at 300 K, without spin–orbit coupling. The plasma frequency is Drude's, unscreened. All electrons are taken to have one mean free path λ, which isn't calculated. Correlations that make electrons heavier are left out."], "values": {"plasma_frequency_eV": 3.42, "rms_fermi_velocity_1e5_m_per_s": 4.68, "resistivity_times_mean_free_path_1e-16_ohm_m2": 21.2, "lowest_plasma_frequency_eV": 2.36, "highest_plasma_frequency_eV": 3.84, "resistivity_times_mean_free_path_along_best_axis_1e-16_ohm_m2": 17.5, "resistivity_times_mean_free_path_along_worst_axis_1e-16_ohm_m2": 36.7}, "structure": {"cell": {"a": 3.288, "c": 12.872}, "sites": [["Au", "1a", 0, 0, 0], ["Hf", "2g", 0, 0, 0.3599], ["Hf", "2h", "1/3", "2/3", 0.1699], ["N", "2i", "2/3", "1/3", 0.2625], ["S", "1d", "1/3", "2/3", 0.5]], "relaxed_in": "r²SCAN", "starting_structure": "a calculated one from the Open Quantum Materials Database"}, "ground_state": {"method": "r²SCAN", "program": "dft", "energy_above_hull_meV_per_atom": 106, "magnetic_order": "none"}, "notes_on_the_results": {"notes": ["The plasma frequency is 3.84 eV in the ab plane and 2.36 along c, with a root mean square of 3.42. On their own k-mesh, these sums have 0.31 states per eV and atom at the Fermi level.", "The resistivity times λ is 17.5 × 10⁻¹⁶ Ω m² in the ab plane and 36.7 along c, with a harmonic mean of 21.2."]}, "run_times": {"this_property": ["r²SCAN single point with band energies, 2 runs (8 atoms, 432 k-points): 15 s (bands at 72 k-points) and 20 s (bands at 132 k-points) on 4 vCPUs (AMD EPYC).", "r²SCAN single point with band energies, 3 runs (8 atoms, 432 k-points, bands at 320 k-points): 17 to 23 s each on 16 vCPUs, summing to 61 s.", "BoltzTraP2, band interpolation and Boltzmann transport, 3 runs (8 atoms, 5 bands): from 4 s (72 irreducible k-points) to 5 s (320 irreducible k-points) on 4 vCPUs (AMD EPYC), summing to 14 s.", "Together these used 20 vCPU-minutes."]}}